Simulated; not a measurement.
{"formula": "CaBi4S7", "space_group": "Cm", "property": "Raman spectrum", "method": {"name": "harmonic modes at Γ, from force constants by displacements in r²SCAN+rVV10, and Born charges and Raman tensors by perturbation theory in r²SCAN, with Placzek's formula for a powder's areas at 532 nm and 300 K, off resonance", "program": "The DFT code, with our own scripts for the modes, their symmetries and their areas", "known_error": "In our tests on 40 insulators, half of 110 measured Raman lines were met within 1.4%, and nine in ten within 7%; the line of largest area was the one that is measured strongest in 8 of 10 crystals (whose spectra we took from memory), and no efficiency was set against a measured one."}, "notes": ["Strongest means of largest area. Widths aren't calculated, and a narrow line may stand taller.", "Only a few kinds of bond are examined in naming a mode's motion, so it may also stretch others.", "The vibrations are calculated without spin–orbit coupling, which can shift them with such heavy atoms.", "Stability away from Γ wasn't calculated.", "The remaining notes are on the crystal's structure and ground state.", "Without spin–orbit coupling, the gap in r²SCAN+rVV10 of a compound of Pb, Bi or Po can be far wider than the real one, as it is in PbTe and Bi₂Te₃.", "With spin–orbit coupling a gap in r²SCAN+rVV10 is usually too narrow, so it needn't be nearer the real one than the gap without."], "caution": "Some of these results are doubtful; see the notes after them.", "values": {"lines_allowed_by_symmetry": 33, "strongest_line_cm-1": 82, "strongest_line_percent_of_area": 16, "strongest_line_efficiency_1e-9_per_cm_per_sr": 5000, "total_efficiency_1e-9_per_cm_per_sr": 30000, "lines": [{"frequency_cm-1": 9, "symmetry": "A″", "area_percent_of_strongest": null, "kinetic_energy_and_motion": "Bi 85%"}, {"frequency_cm-1": 30, "symmetry": "A′", "area_percent_of_strongest": null, "kinetic_energy_and_motion": "Bi 72%, S 24%"}, {"frequency_cm-1": 40, "symmetry": "A″", "area_percent_of_strongest": null, "kinetic_energy_and_motion": "Bi 95%"}, {"frequency_cm-1": 47, "symmetry": "A′", "area_percent_of_strongest": null, "kinetic_energy_and_motion": "Bi 90%"}, {"frequency_cm-1": 49, "symmetry": "A″", "area_percent_of_strongest": null, "kinetic_energy_and_motion": "Bi 98%"}, {"frequency_cm-1": 59, "symmetry": "A′", "area_percent_of_strongest": 64, "kinetic_energy_and_motion": "Bi 92%"}, {"frequency_cm-1": 69, "symmetry": "A′", "area_percent_of_strongest": 32, "kinetic_energy_and_motion": "Bi 82%, S 18%"}, {"frequency_cm-1": 82, "symmetry": "A′", "area_percent_of_strongest": 100, "kinetic_energy_and_motion": "Bi 49%, S 37%"}, {"frequency_cm-1": 84, "symmetry": "A″", "area_percent_of_strongest": 17, "kinetic_energy_and_motion": "S 48%, Bi 28%, Ca 24%; stretches Bi–S"}, {"frequency_cm-1": 91, "symmetry": "A″", "area_percent_of_strongest": 19, "kinetic_energy_and_motion": "S 79%; stretches Bi–S"}, {"frequency_cm-1": 93, "symmetry": "A′", "area_percent_of_strongest": 16, "kinetic_energy_and_motion": "Bi 77%, S 19%"}, {"frequency_cm-1": 116, "symmetry": "A′", "area_percent_of_strongest": 12, "kinetic_energy_and_motion": "Bi 60%, S 23%, Ca 17%"}, {"frequency_cm-1": 125, "symmetry": "A′", "area_percent_of_strongest": 27, "kinetic_energy_and_motion": "S 60%, Bi 32%; stretches Bi–S"}, {"frequency_cm-1": 155, "symmetry": "A′", "area_percent_of_strongest": 6, "kinetic_energy_and_motion": "S 84%; stretches Bi–S"}, {"frequency_cm-1": 164, "symmetry": "A″", "area_percent_of_strongest": 22, "kinetic_energy_and_motion": "S 83%, Ca 15%; stretches Bi–S"}, {"frequency_cm-1": 178, "symmetry": "A′", "area_percent_of_strongest": 12, "kinetic_energy_and_motion": "S 61%, Ca 21%, Bi 18%"}, {"frequency_cm-1": 180, "symmetry": "A″", "area_percent_of_strongest": 15, "kinetic_energy_and_motion": "S 99%; stretches Bi–S"}, {"frequency_cm-1": 186, "symmetry": "A′", "area_percent_of_strongest": 13, "kinetic_energy_and_motion": "S 69%, Ca 18%; stretches Bi–S"}, {"frequency_cm-1": 192, "symmetry": "A″", "area_percent_of_strongest": 8, "kinetic_energy_and_motion": "S 77%, Ca 20%"}, {"frequency_cm-1": 202, "symmetry": "A′", "area_percent_of_strongest": 24, "kinetic_energy_and_motion": "S 83%; stretches Bi–S"}, {"frequency_cm-1": 215, "symmetry": "A′", "area_percent_of_strongest": 23, "kinetic_energy_and_motion": "S 80%; stretches Bi–S"}, {"frequency_cm-1": 223, "symmetry": "A″", "area_percent_of_strongest": 1, "kinetic_energy_and_motion": "S 98%; stretches Bi–S"}, {"frequency_cm-1": 223, "symmetry": "A′", "area_percent_of_strongest": 10, "kinetic_energy_and_motion": "S 72%, Ca 24%"}, {"frequency_cm-1": 230, "symmetry": "A′", "area_percent_of_strongest": 26, "kinetic_energy_and_motion": "S 92%; stretches Bi–S"}, {"frequency_cm-1": 232, "symmetry": "A″", "area_percent_of_strongest": 9, "kinetic_energy_and_motion": "S 99%; stretches Bi–S"}, {"frequency_cm-1": 240, "symmetry": "A″", "area_percent_of_strongest": 2, "kinetic_energy_and_motion": "S 79%, Ca 21%; stretches Ca–S and Bi–S"}, {"frequency_cm-1": 246, "symmetry": "A′", "area_percent_of_strongest": 40, "kinetic_energy_and_motion": "S 91%; stretches Bi–S"}, {"frequency_cm-1": 248, "symmetry": "A′", "area_percent_of_strongest": 77, "kinetic_energy_and_motion": "S 89%"}, {"frequency_cm-1": 255, "symmetry": "A′", "area_percent_of_strongest": 11, "kinetic_energy_and_motion": "S 84%"}, {"frequency_cm-1": 272, "symmetry": "A′", "area_percent_of_strongest": 13, "kinetic_energy_and_motion": "S 93%; stretches Bi–S"}, {"frequency_cm-1": 277, "symmetry": "A′", "area_percent_of_strongest": 7, "kinetic_energy_and_motion": "S 96%; stretches Bi–S"}, {"frequency_cm-1": 285, "symmetry": "A′", "area_percent_of_strongest": 2, "kinetic_energy_and_motion": "S 83%; stretches Bi–S"}, {"frequency_cm-1": 301, "symmetry": "A′", "area_percent_of_strongest": 4, "kinetic_energy_and_motion": "S 84%"}], "optical_modes_by_where_symmetry_allows_them": {"Raman and infrared": "22A′ + 11A″"}, "mean_electronic_permittivity": 10.12}, "structure": {"cell": {"a": 13.419, "b": 3.987, "c": 11.855, "beta": 104.1}, "sites": [["Ca", "2a", 0, 0, 0], ["Bi", "2a", 0.1259, 0, 0.4453], ["Bi", "2a", 0.2505, 0, 0.8616], ["Bi", "2a", 0.425, 0, 0.5844], ["Bi", "2a", 0.767, 0, 0.1867], ["S", "2a", 0.0703, 0, 0.656], ["S", "2a", 0.1399, 0, 0.2152], ["S", "2a", 0.3804, 0, 0.072], ["S", "2a", 0.4801, 0, 0.3836], ["S", "2a", 0.6421, 0, 0.9705], ["S", "2a", 0.7868, 0, 0.4591], ["S", "2a", 0.8569, 0, 0.7868]], "relaxed_in": "r²SCAN+rVV10", "starting_structure": "a calculated one from the Alexandria database"}, "ground_state": {"method": "r²SCAN+rVV10", "program": "dft", "energy_above_hull_meV_per_atom": 24, "magnetic_order": "none"}, "notes_on_the_results": {"notes": ["Its lines under 50 cm⁻¹ aren't counted among the strongest, in the shares or in the efficiencies. They lie close to the laser's own line, and their areas go nearly as the inverse square of an unsure frequency. As calculated, and in percent of the strongest line above 50 cm⁻¹, those areas are 1065 at 9, 157 at 30, 26 at 40, 43 at 47 and 50 at 49 cm⁻¹.", "The line at 248 cm⁻¹ is 77% as strong as the strongest, so the calculation's error could make them change places.", "In the vibration at 82 cm⁻¹, with the largest move of an atom taken as 0.1 Å, the first-order changes of length include −0.07 to +0.13 Å for Bi–S (2.66 to 3.18 Å long, and changing most at 3.18) and −0.03 to 0.00 Å for Ca–S (2.77 to 2.84 Å long, and changing most at 2.77).", "For the three strongest lines above 50 cm⁻¹, the sites with at least 15% of the kinetic energy are: Bi4 (22%) and Bi3 (19%) in the A′ line at 82 cm⁻¹; S4 (47%) in the A′ line at 248 cm⁻¹; Bi2 (34%), Bi4 (29%) and Bi3 (26%) in the A′ line at 59 cm⁻¹. An element's sites are numbered in the structure's order.", "With a least direct gap of only 1.38 eV in r²SCAN+rVV10, the Raman strengths are rough, and in our test a gap of 1.2 eV gave ZnO the wrong strongest line. They grow fast as a gap narrows, so any error in the gap shows in them, and a laser of 2.33 eV that is near the real gap, or above it, gives other strengths, by resonance.", "The lowest frequency is too near zero to tell whether the crystal would distort, since for such a vibration a real one under 20 cm⁻¹ can't be told from an imaginary one.", "The polar mode at 9 cm⁻¹ is so soft that a small error in the forces would move it far.", "Polar modes are given at their transverse frequencies, with only the Raman area that is scattered within about 15 cm⁻¹ of those. Their longitudinal and oblique waves scatter at other frequencies, up to 312 cm⁻¹, and are left out of the lines, the total and the shares.", "The remaining notes are on the crystal's structure and ground state.", "In a separate calculation of its elastic constants at 0 K, a strain lowered the structure's energy, so it came out mechanically unstable. These values are for it undistorted."]}, "run_times": {"this_property": ["r²SCAN+rVV10 finite-difference Γ-point phonons with their ground state, 2 runs (12 atoms): 3.3 min (80 k-points) and 11 min (320 k-points) on 16 vCPUs (AMD EPYC).", "r²SCAN DFPT permittivity and Born charges with their ground state (12 atoms, 80 k-points, further k-points of its own for the field's response): 94 s on 16 vCPUs (AMD EPYC).", "r²SCAN DFPT Raman tensors and χ⁽²⁾ with their ground state (12 atoms, 72 k-points, 576-point k-mesh for the density and further k-points of its own for the field's response): 20 min on 16 vCPUs (AMD EPYC).", "Together these used 9.6 vCPU-hours."]}}